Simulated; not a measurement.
{"formula": "ZnMnSi2O6", "space_group": "C2/c", "property": "surface energy and band edges", "of": {"face": "(1 0 0)", "termination": "O, with O at 0.25 Å, Si at 0.72 Å, half a plane of O at 2.35 Å and ZnMn at 3.51 Å beneath it as cut"}, "method": {"name": "r²SCAN+U (U = 1.7 eV on Mn) on a slab, with HSE06 for the band edges that are marked so", "program": "dft", "known_error": "Magnets with a gap are untested, and on ten faces of other crystals ionisation energies were on average 0.8 eV too low in r²SCAN and 0.4 eV off in HSE06, and up to 1.7 and 1.1 too low. No slab in those tests had a U."}, "notes": ["The slab was started in the crystal's magnetic order, and no other was tried at the face.", "The band edges are the crystal's own, and leave out the face's states in the gap.", "The moments are sizes, for each element's outermost atoms, however deep those lie. Each is within a sphere whose radius is about 0.4 of its atom's shortest bond, so a change in that bond at the face changes the value by that alone.", "The cut isn't flat, but goes round some atoms.", "The cut breaks 7.9 Mn–O (2.17 Å) and 7.9 Zn–O (1.91 Å) bonds per nm², for the two new faces together.", "With a U, the d or f electrons at a face may have several states, and no other was sought.", "The slab is bare and stoichiometric. A learned potential (PET-OMat) chose its cut and starting positions, from which r²SCAN+U relaxed it, with its middle held. A reconstruction may have been missed.", "The remaining notes are on the crystal's structure and ground state.", "In our tests on oxides of divalent Mn or Ni, the gap in r²SCAN with a U was mostly too narrow, by up to 1.8 eV.", "r²SCAN+U can choose the wrong magnetic order, or give one to a crystal that really has none."], "caution": "Some of these results are doubtful; see the notes after them.", "structure": {"cell": {"a": 9.823, "b": 9.398, "c": 5.355, "beta": 110.96}, "sites": [["Zn", "4e", 0, 0.236, 0.25], ["Mn", "4e", 0, 0.8941, 0.25], ["Si", "8f", 0.1958, 0.4172, 0.7186], ["O", "8f", 0.1177, 0.266, 0.6167], ["O", "8f", 0.1265, 0.0867, 0.1627], ["O", "8f", 0.1451, 0.4756, 0.9599]], "relaxed_in": "r²SCAN+U (U = 1.7 eV on Mn)", "starting_structure": "a calculated one from the Materials Project", "slab": {"atoms": 120, "thickness_A": 27.5, "surface_cell": {"a": 5.35, "b": 9.4, "gamma": 90.0}}}, "values": {"surface_energy_J_per_m2": 0.91, "ionisation_energy_eV": 7.2, "electron_affinity_eV": 4.26, "ionisation_energy_hse06_eV": 7.92, "electron_affinity_hse06_eV": 3.92, "gap_at_face_eV": 2.3, "filled_surface_states_above_valence_top_eV": 0.63, "tensile_surface_stress_averaged_over_directions_N_per_m": -1.4, "outer_atoms_move_out_from_slab_middle_A": {"O": -2.51}, "moment_within_spheres_of_topmost_atoms_μB": {"Mn": 4.11}, "their_moment_within_spheres_in_the_crystal_μB": {"Mn": 4.23}}, "ground_state": {"method": "r²SCAN+U", "program": "dft", "energy_above_hull_meV_per_atom": 11, "magnetic_order": "antiferromagnetic"}, "notes_on_the_results": {"notes": ["Relaxing moves O atoms by up to 3.0 Å, so the values are of a face that has rearranged, and may no longer end as it was cut.", "The surface energy isn't converged with thickness, or else the two slabs' spins or orbitals are in different states: a thinner slab gives 1.0 J/m²."]}, "run_times": {"this_property": ["The learned potential PET-OMat, first guess at the structure, which DFT may not use (40 atoms): 15 s on 4 vCPUs (AMD EPYC).", "The learned potential PET-OMat, screening and relaxations of candidate slabs, 4 runs: from 2.7 min (at most 96 atoms, 1 face) to 21 min (at most 200 atoms, 11 faces) on 16 vCPUs, summing to 33 min.", "r²SCAN+U relaxation in a fixed cell (80 atoms, 6 k-points, spin-polarised, cell with vacuum, 5 steps): 6 s on one H100 GPU.", "r²SCAN+U relaxation in a fixed cell (80 atoms, 6 k-points, spin-polarised, cell with vacuum, 6 steps): 47 s on 16 vCPUs (AMD EPYC).", "r²SCAN+U single point, 2 runs (spin-polarised): 3 s (40 atoms, 32 k-points) and 5 s (80 atoms, 12 k-points, cell with vacuum) on one H100 GPU.", "r²SCAN+U single point, 2 runs (40 atoms, 36 k-points, spin-polarised): 23 to 36 s each on 4 vCPUs (AMD EPYC).", "r²SCAN+U single point (80 atoms, 8 k-points, spin-polarised, cell with vacuum): 54 s on 16 vCPUs (AMD EPYC).", "r²SCAN+U relaxation in a fixed cell, 4 runs (6 k-points, spin-polarised, cell with vacuum): from 1.9 min (120 atoms, 5 steps) to 3.2 min (120 atoms, 7 steps) on 16 vCPUs (Intel Xeon), summing to 9.2 min.", "r²SCAN+U single point, 7 runs (spin-polarised, cell with vacuum): from 27 s (80 atoms, 3 k-points) to 4.1 min (120 atoms, 12 k-points) on 16 vCPUs (Intel Xeon), summing to 13 min.", "r²SCAN+U single point with band energies, 4 runs (spin-polarised): from 17 s (40 atoms, 20 k-points, bands at 1 k-point) to 8.7 min (120 atoms, 12 k-points, bands at 18 k-points, cell with vacuum) on 16 vCPUs (Intel Xeon), summing to 19 min.", "HSE06 single point with band energies (40 atoms, 20 k-points, bands at 1 k-point, spin-polarised): 47 s on 16 vCPUs (Intel Xeon).", "HSE06 single point, 3 runs (80 atoms, spin-polarised, cell with vacuum): from 3.5 min (3 k-points) to 12 min (6 k-points) on 16 vCPUs (Intel Xeon), summing to 21 min.", "Together these used 26 vCPU-hours and 14 s of an H100.", "These runs were for 3 cuts of its faces together."]}}